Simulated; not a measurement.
{"formula": "Na4PuO5", "space_group": "I4/m", "property": "magnetic ground state among collinear orders", "method": {"name": "r²SCAN+U (U = 1 eV on Pu)", "program": "dft", "known_error": "Our tests don't give its error for the magnetic order of a compound of Np or Pu, and it can choose the wrong order, or give one to a crystal that really has none."}, "notes": ["The moments are spins alone, and a site's is that within a sphere whose radius is about 0.4 of its atom's shortest bond.", "A label such as O2 counts that element's sites, in the structure's order.", "The values with spin–orbit coupling rest on a further run, with no atom moved and the spins started along c. All the others leave it out. A small change in an actinide's spin doesn't show that the coupling matters little.", "The moments on plutonium are the spins alone, without the orbital moment, which opposes the spin and is usually as large or larger. The real moments on plutonium, and their order, may be quite different, or they may vanish.", "With spin–orbit coupling a gap in r²SCAN+U is usually too narrow, so it needn't be nearer the real one than the gap without."], "caution": "Some of these results are doubtful; see the notes after them.", "values": {"magnetic_order": "antiferromagnetic", "kind_of_order_is_decided_in_this_method": true, "net_moment_μB_per_formula_unit": 0.0, "site_moments_μB": {"Pu": [2.05, -2.05], "O2": [0.1, -0.1]}, "with_spin_orbit": {"sizes_of_spin_moments_μB": {"Pu": 1.82}}, "without_it_on_the_same_k_points": {"sizes_of_spin_moments_μB": {"Pu": 2.05}}, "list_of_orders": [{"order": "the ground state's order (spins opposed in all of the Pu–Pu pairs at 4.64 Å, half at 5.75 Å and all at 7.44 Å)", "energy_meV_per_magnetic_atom": -3.0}, {"order": "spins opposed in all of the Pu–Pu pairs at 4.64 Å, half at 5.75 Å and none at 7.44 Å", "energy_meV_per_magnetic_atom": -2.9}, {"order": "spins opposed in all of the Pu–Pu pairs at 4.64 Å, half at 5.75 Å and half at 7.44 Å", "energy_meV_per_magnetic_atom": -2.9}, {"order": "parallel spins", "energy_meV_per_magnetic_atom": 0}]}, "structure": {"cell": {"a": 7.439, "c": 4.638}, "sites": [["Na", "8h", 0.1991, 0.4029, 0], ["Pu", "2a", 0, 0, 0], ["O", "2b", 0, 0, 0.5], ["O", "8h", 0.0782, 0.7432, 0]], "relaxed_in": "r²SCAN+U (U = 1 eV on Pu)", "starting_structure": "a calculated one, made by putting other elements into a structure from the Materials Project or the Crystallography Open Database and relaxing it with the learned potential PET-OMat"}, "ground_state": {"method": "r²SCAN+U", "program": "dft", "energy_above_hull_meV_per_atom": 2}, "notes_on_the_results": {"notes": ["By their coarse meshes of k-points, the list's energies can be several meV off.", "Spins are opposed in all of the Pu–Pu pairs at 4.64 Å and in half at 5.75 Å. The spins form (111) layers 1.7 Å apart, two up and two down. The pairs that O bridges at over 140° are Pu–O–Pu at 4.64 Å (180°), all opposed.", "This is the lowest state found from seven collinear starts. The list's distances and energies, per Pu, are from rougher runs with fewer k-points, on the structure relaxed from parallel spins. With the two compared states relaxed and with the full k-points, this state lies 3.0 meV per Pu below parallel spins. The list leaves out further states, from +0.6 up.", "An order of the f orbitals strains the crystal by up to 0.3% and shifts atoms by up to 0.01 Å, which is averaged out in the structure that is given.", "The electrons with a U may settle in several states, and this is the lowest that a search found in this cell. The orbitals with a U have less symmetry than the starting structure, and the atoms were free to follow. A run that starts from free atoms' orbitals, with high parallel spins, ends instead in a metal. That lies 30 meV per atom above the lowest state that a search of the orbitals finds, with both on a starting guess that a learned potential had relaxed and DFT hadn't.", "The ground state's band edges weren't searched for again with spin–orbit coupling, so its gap with that may be too wide."]}}